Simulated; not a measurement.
{"formula": "ScZrPt6", "space_group": "P4/mmm", "property": "optical response and colour of a metal", "method": {"name": "r²SCAN", "program": "dft", "known_error": "In our tests on 21 metals, its reflectance near 633 nm missed the measured one by 4 percentage points in the median, but by 19 to 28 in copper, TiN and AuAl₂, and in an earlier test by 38 in VN."}, "notes": ["The spectrum is that of independent particles, without local fields or spin–orbit coupling. The free electrons' damping isn't calculated, but taken as 0.1 eV. The transitions between bands are smeared by 0.1 eV, and their lifetimes, which would smooth peaks and dips, are left out.", "A reflectance is a flat surface's at normal incidence, and the colour is that of its mirror reflection in daylight. They and ε are means over polarisations. The film is free-standing and has that mean ε, and the sunlight is AM1.5G. The sphere is far smaller than the wavelength, and a value for a range is a mean over photon energy. The dip is the lowest clear local minimum from 390 to 750 nm, and its place is only rough.", "The lowest plasmon is taken as the first energy at which ε₁ rises through zero with an ε₂ under 2, or under 5 if that zero is sharp. The strongest peak of energy loss can lie far higher. Over 8 eV ε₁ often grazes zero, so the plasmon can be many eV wide, and another zero could have counted. Its energy hasn't been tested against measurement."], "structure": {"cell": {"a": 4.002, "c": 7.992}, "sites": [["Sc", "1a", 0, 0, 0], ["Zr", "1b", 0, 0, 0.5], ["Pt", "1c", 0.5, 0.5, 0], ["Pt", "1d", 0.5, 0.5, 0.5], ["Pt", "4i", 0, 0.5, 0.2497]], "relaxed_in": "r²SCAN", "starting_structure": "a calculated one from the Alexandria database"}, "values": {"unscreened_plasma_energy_of_free_electrons_eV": 3.81, "least_unscreened_plasma_energy_over_polarisations_eV": 3.69, "polarisation_of_plasmon_and_onset": "none, as they are those of the mean ε", "lowest_plasmon_eV": 12.47, "interband_onset_eV": null, "reflectance_percent": {"450 nm": 62, "550 nm": 55, "633 nm": 60, "650 nm": 59}, "permittivity_at_633_nm": {"ε1": 17, "ε2": 39}, "dip_in_reflectance": {"wavelength_nm": 530, "reflectance_percent": 55}, "interband_ε2": {"0.5 eV": 12, "0.75 eV": 22, "1 eV": 16, "1.25 eV": 17, "1.5 eV": 21, "2 eV": 38, "3 eV": 31, "5 eV": 9.1}, "colour_CIELAB": {"L*": 80, "a*": 5, "b*": -5, "C*": 7}, "sunlight_absorbed_by_an_opaque_piece_percent": 44, "daylight_through_a_10_nm_film_percent": 13, "width_of_hyperbolic_range_eV": 0.0, "absorption_of_a_small_sphere_in_water_um2_per_um3": {"400 to 700 nm": 6.7, "700 to 1350 nm": 2.5}, "mean_interband_ε2_from_800_to_2500_nm": 18}, "ground_state": {"method": "r²SCAN", "program": "dft", "energy_above_hull_meV_per_atom": 0, "magnetic_order": "none"}, "notes_on_the_results": {"notes": ["The free electrons' plasma energy is 3.81 eV (3.9 across c and 3.7 along c). The mean ε₁ first rises through zero at 0.59 eV, but with an ε₂ of 22 that is too damped to count as a plasmon. The lowest zero that is sharp, or has little loss, is the plasmon at 12.47 eV.", "Up to 8 eV, the mean ε₂ of the transitions between bands has local peaks of 22 at 0.8 eV, 39 at 2.0 eV, 38 at 2.8 eV and 21 at 4.2 eV. It is already over 1 at 0.3 eV, the lowest energy that is looked at, so no onset is given. A clear window, in which it stays under 1 just above the plasmon, is looked for only where the plasmon lies under 5 eV.", "Between 0.5 and 5 eV, a small sphere of it in water absorbs with its most prominent peak at 3.59 eV, where its cross-section for each volume is 29 μm² per μm³ and ε is −3.1 + 13i. By 5 eV that cross-section has risen further, to 52. The sphere's plasmon needs ε₁ near −3.5 and a small ε₂.", "From 3.77 eV to 3.86 eV, ε₁ is negative for one polarisation and positive for another. But to count as hyperbolic it has to be larger in size than ε₂ in both, and no such range is 0.05 eV wide. Within that stretch it comes nearest at 3.81 eV, where ε is −0.57 + 14i across c and 0.64 + 14i along c."]}, "run_times": {"this_property": ["r²SCAN single point with independent-particle optics (8 atoms, 486 k-points, 145 bands, k·p interpolation between the k-points): 1.8 min on 4 vCPUs (AMD EPYC)."]}}